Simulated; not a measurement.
{"material": "amorphous SiO₂/largely crystalline HfO₂ with an oxide layer of 50% B and 50% La", "family": "dipole layers between amorphous silica and largely crystalline hafnia", "design": {"dopant": "B", "codopant": "La", "share": 50}, "added_cations_1e14_per_cm2": {"B": 3.63, "La": 3.63}, "method": "Learned potentials made this structure. NEP89 quenched the two films, and PET-MAD relaxed them, and then, with every mass set to 25 u, melted the middle of the stack at 5000 K, held it at 3200 K for 4.5 ps, cooled it to 1400 K in 9 ps and then to 100 K, and relaxed it. r²SCAN at 500 eV (PAW, Γ point, dipole correction) then relaxed it for up to 12 steps, towards 0.12 eV/Å. Atoms tagged 0 stayed where the potentials put them, and those tagged 2 moved as one body. The undoped stacks' and crystalline oxides' values were calculated beforehand in the DFT code, with the same PAW files. A threshold shift is the vacuum step of a blank, which is the same stack with a layer of HfO₂, less this stack's.", "check_against_measurements": "This method missed its check: for six elements, differences between mean shifts were 0.32 V off, where 0.25 was allowed and predicting no change gives 0.44. That supports a large change's direction, and not its size. The other quantities are unchecked.", "limits": "There is no silicon channel, gate metal or fixed charge, and the layer was put at the interface by hand. The potentials have no explicit long-range electrostatics. PET-MAD's energies favour large dipoles more than r²SCAN's do, so it probably exaggerates differences between layers. The slab's free faces can set its gap. The melt's height is fixed by an assumed volume for each oxide, which the added thickness mostly repeats.", "note": "This is one small glass. Its step scatters from glass to glass by 0.6 to 1.2 V, depending on the layer, so only the mean of many is a prediction. A state's shares are as the DFT code divides it among the atoms, and another division would give other shares.", "zero_of_the_shifts": "The blank only adds HfO₂ to HfO₂, which should shift nothing, yet its vacuum step lies 0.26 ± 0.05 V from that of the stack with no layer, for an unknown cause. So the zero of these shifts is unsure by about that much, and those from the blank were mostly more negative than the measured ones.", "threshold_shift_of_all_cells_V": {"mean": -0.439, "standard_error": 0.071, "cells": 127, "mean_from_the_stack_with_no_layer": -0.179}, "r2SCAN": {"vacuum_step_hafnia_less_silica_eV": -1.352, "slab_gap_eV": 4.267, "highest_filled_state_shares": {"Si": 0.03, "O": 0.94, "Hf": 0.0, "B": 0.0, "La": 0.02}, "lowest_empty_state_shares": {"Si": 0.0, "O": 0.4, "Hf": 0.6, "B": 0.0, "La": 0.0}, "threshold_shift_V": -0.052, "largest_force_left_eV_per_angstrom": 0.084, "dopants": {"B": {"effective_coordination_number": 2.98, "oxygen_bond_angstrom": 1.368, "share_of_its_oxygens_on_Si": 0.27, "share_of_its_oxygens_on_Hf": 0.45}, "La": {"effective_coordination_number": 5.79, "oxygen_bond_angstrom": 2.456, "share_of_its_oxygens_on_Si": 0.35, "share_of_its_oxygens_on_Hf": 0.6}}, "Si_O_Si_bridges": 43, "oxygens_on_one_Si": 10, "O_O_bonds": 0}, "structure_from_the_learned_potentials": {"cell_angstrom": [10.5, 10.5, 29.0], "elements": "Si O Si O O Si Si O Si O O O O Si O Si O O O O Si O Si O O Si Si Si O O O O Si O O Si O O O Si O O O Si O Si O O O O O O O Si Si O O O O O O O Si Si Si O Si O O Si O O O Hf O O O Hf Hf O Hf O O O O O O O O O O Hf O O O Hf O O O Hf O O O O O Hf O O O Hf O Hf O Hf Hf O Hf O O O O O Hf Hf O Hf Hf O O O Hf O Hf Hf O O Hf O O O Hf O Hf Hf B O La O La O O O O B O B O B La O La O O O", "tags": "00001100011011111111101000011110101011010100110101001100111000000000110012211121221212212221111111212211222122122122121112221111221221122122211111111111111111111111", "positions_angstrom": [[4.75, 7.036, 8.635], [2.42, 5.132, 5.889], [0.911, 1.338, 6.154], [9.968, 1.146, 5.385], [8.418, 0.298, 11.912], [7.178, 5.558, 9.279], [4.015, 5.354, 6.267], [6.361, 6.863, 8.845], [9.177, 10.267, 5.818], [9.958, 7.877, 9.423], [5.776, 10.107, 11.509], [8.077, 5.046, 7.988], [1.323, 3.612, 13.265], [4.522, 0.654, 11.182], [5.983, 4.712, 10.043], [8.88, 7.579, 10.558], [3.291, 4.454, 10.163], [7.744, 8.746, 10.484], [4.61, 1.064, 9.599], [1.808, 8.749, 9.876], [1.864, 4.711, 9.434], [4.184, 5.686, 7.876], [1.903, 9.372, 11.393], [8.884, 2.545, 8.1], [4.571, 6.675, 5.479], [6.017, 2.934, 6.242], [1.333, 4.062, 6.483], [7.286, 10.247, 10.878], [8.266, 6.094, 10.332], [4.641, 5.476, 12.297], [3.116, 10.416, 11.352], [9.097, 10.41, 7.458], [0.216, 3.783, 12.05], [2.568, 8.235, 5.498], [0.563, 10.186, 11.846], [8.727, 3.839, 7.127], [9.565, 7.462, 12.019], [7.128, 0.841, 9.661], [7.56, 3.459, 6.037], [8.994, 6.313, 13.056], [10.188, 4.301, 6.49], [4.55, 1.806, 12.299], [1.618, 2.688, 5.648], [0.97, 7.788, 8.851], [1.545, 6.269, 9.032], [9.911, 0.755, 11.444], [4.386, 8.223, 7.575], [10.133, 2.266, 11.941], [6.209, 0.022, 7.494], [9.893, 0.716, 9.84], [0.701, 8.116, 7.316], [10.209, 9.089, 5.298], [0.784, 4.216, 10.579], [4.562, 5.301, 10.722], [6.171, 10.5, 5.864], [0.667, 1.459, 7.754], [7.392, 6.381, 13.075], [8.183, 1.11, 16.069], [4.246, 6.879, 10.161], [5.818, 1.536, 5.403], [7.659, 10.104, 5.288], [1.819, 3.884, 8.004], [4.148, 8.184, 5.952], [5.887, 1.155, 8.604], [1.2, 8.951, 6.012], [4.926, 4.071, 5.85], [9.696, 1.158, 8.344], [5.078, 9.391, 5.363], [9.617, 4.836, 12.596], [6.634, 5.89, 16.212], [1.77, 10.483, 6.024], [5.759, 2.565, 7.813], [4.504, 0.524, 19.431], [4.347, 2.553, 23.288], [0.347, 9.557, 21.699], [6.561, 4.304, 19.966], [0.664, 7.823, 16.358], [0.604, 9.581, 19.541], [7.013, 7.803, 22.185], [6.65, 9.801, 17.662], [4.35, 6.052, 23.286], [3.204, 0.804, 23.709], [3.87, 2.896, 18.932], [5.646, 7.802, 23.657], [1.383, 9.174, 14.487], [0.349, 6.055, 21.699], [5.598, 9.556, 21.701], [3.315, 7.804, 14.73], [0.394, 4.303, 23.654], [8.123, 2.553, 21.896], [8.126, 6.053, 21.894], [9.971, 1.403, 16.637], [6.871, 7.794, 20.086], [9.384, 4.338, 19.832], [4.132, 1.162, 16.665], [5.654, 2.355, 19.629], [1.569, 0.935, 20.087], [6.923, 0.814, 20.11], [8.454, 4.303, 23.707], [10.457, 6.252, 19.498], [5.595, 2.554, 21.701], [3.206, 7.804, 23.709], [5.141, 5.674, 15.53], [1.493, 7.735, 20.027], [0.344, 2.552, 21.696], [9.599, 2.552, 23.284], [3.203, 4.304, 23.712], [3.08, 4.769, 16.3], [5.645, 4.302, 23.657], [9.602, 9.552, 23.287], [3.738, 5.724, 18.918], [9.598, 6.052, 23.284], [0.397, 0.804, 23.656], [4.186, 1.725, 14.254], [1.762, 4.303, 22.183], [2.876, 9.554, 21.897], [2.962, 1.025, 18.252], [5.598, 6.053, 21.7], [4.616, 8.105, 18.905], [6.97, 7.382, 15.757], [10.311, 9.972, 16.026], [8.456, 0.805, 23.712], [4.349, 9.554, 23.286], [7.012, 0.803, 22.186], [6.382, 5.815, 17.856], [5.907, 9.541, 19.533], [5.476, 6.335, 19.579], [9.493, 3.124, 17.683], [2.873, 2.554, 21.898], [2.876, 6.052, 21.897], [7.946, 4.315, 18.289], [5.646, 0.805, 23.658], [1.762, 0.803, 22.182], [2.585, 4.276, 18.28], [9.076, 6.04, 17.919], [8.124, 9.554, 21.903], [1.764, 7.803, 22.183], [2.034, 9.725, 18.072], [8.455, 7.8, 23.711], [0.396, 7.805, 23.655], [7.012, 4.303, 22.183], [6.615, 2.605, 17.876], [6.28, 0.939, 16.572], [0.112, 2.615, 19.53], [2.372, 8.381, 13.949], [1.163, 5.768, 17.946], [5.392, 7.235, 13.412], [1.476, 4.162, 20.012], [8.642, 8.389, 17.027], [9.978, 0.691, 18.64], [4.598, 3.488, 14.934], [9.609, 6.616, 14.518], [2.389, 8.299, 12.549], [1.253, 2.619, 14.259], [9.674, 8.205, 19.139], [0.652, 8.965, 15.611], [0.227, 2.706, 15.19], [4.229, 4.599, 15.584], [10.288, 5.112, 15.928], [2.193, 1.66, 14.374], [2.864, 7.554, 17.333], [5.704, 0.561, 14.729], [1.466, 2.463, 17.876], [7.748, 4.717, 16.124]]}, "structure_after_r2SCAN": {"cell_angstrom": [10.5, 10.5, 29.0], "elements": "Si O Si O O Si Si O Si O O O O Si O Si O O O O Si O Si O O Si Si Si O O O O Si O O Si O O O Si O O O Si O Si O O O O O O O Si Si O O O O O O O Si Si Si O Si O O Si O O O Hf O O O Hf Hf O Hf O O O O O O O O O O Hf O O O Hf O O O Hf O O O O O Hf O O O Hf O Hf O Hf Hf O Hf O O O O O Hf Hf O Hf Hf O O O Hf O Hf Hf O O Hf O O O Hf O Hf Hf B O La O La O O O O B O B O B La O La O O O", "tags": "00001100011011111111101000011110101011010100110101001100111000000000110012211121221212212221111111212211222122122122121112221111221221122122211111111111111111111111", "positions_angstrom": [[4.75, 7.036, 8.635], [2.42, 5.132, 5.889], [0.911, 1.338, 6.154], [9.968, 1.146, 5.385], [8.405, 0.303, 11.915], [7.172, 5.55, 9.269], [4.015, 5.354, 6.267], [6.361, 6.863, 8.845], [9.177, 10.267, 5.818], [9.954, 7.876, 9.398], [5.756, 10.035, 11.444], [8.077, 5.046, 7.988], [1.586, 3.55, 12.983], [4.526, 0.626, 11.107], [5.974, 4.706, 10.021], [8.891, 7.563, 10.534], [3.269, 4.464, 10.173], [7.751, 8.729, 10.512], [4.571, 0.98, 9.517], [1.798, 8.81, 9.81], [1.863, 4.724, 9.414], [4.184, 5.686, 7.876], [1.888, 9.396, 11.332], [8.884, 2.545, 8.1], [4.571, 6.675, 5.479], [6.017, 2.934, 6.242], [1.333, 4.062, 6.483], [7.284, 10.241, 10.872], [8.278, 6.081, 10.309], [4.675, 5.482, 12.285], [3.119, 10.42, 11.366], [9.097, 10.41, 7.458], [0.303, 3.779, 11.99], [2.568, 8.235, 5.498], [0.56, 10.213, 11.821], [8.727, 3.839, 7.127], [9.622, 7.45, 11.971], [7.112, 0.853, 9.676], [7.56, 3.459, 6.037], [9.064, 6.329, 13.035], [10.188, 4.301, 6.49], [4.654, 1.832, 12.131], [1.618, 2.688, 5.648], [0.97, 7.788, 8.851], [1.566, 6.287, 9.031], [9.893, 0.779, 11.446], [4.386, 8.223, 7.575], [10.111, 2.3, 11.936], [6.209, 0.022, 7.494], [9.862, 0.731, 9.845], [0.701, 8.116, 7.316], [10.209, 9.089, 5.298], [0.72, 4.236, 10.489], [4.56, 5.287, 10.722], [6.171, 10.5, 5.864], [0.667, 1.459, 7.754], [7.482, 6.249, 12.946], [8.438, 1.244, 15.636], [4.258, 6.877, 10.163], [5.818, 1.536, 5.403], [7.659, 10.104, 5.288], [1.819, 3.884, 8.004], [4.148, 8.184, 5.952], [5.887, 1.155, 8.604], [1.2, 8.951, 6.012], [4.926, 4.071, 5.85], [9.696, 1.158, 8.344], [5.078, 9.391, 5.363], [9.86, 4.879, 12.747], [6.781, 5.924, 15.842], [1.77, 10.483, 6.024], [5.759, 2.565, 7.813], [4.818, 0.584, 19.018], [4.64, 2.634, 22.894], [0.64, 9.638, 21.306], [6.843, 4.38, 19.584], [0.944, 7.86, 16.036], [0.846, 9.658, 19.147], [7.306, 7.884, 21.791], [6.995, 9.847, 17.279], [4.642, 6.133, 22.893], [3.497, 0.885, 23.316], [4.139, 2.947, 18.565], [5.939, 7.883, 23.264], [1.722, 9.357, 14.341], [0.642, 6.136, 21.305], [5.89, 9.637, 21.307], [3.547, 7.86, 14.475], [0.687, 4.384, 23.26], [8.416, 2.634, 21.502], [8.418, 6.135, 21.5], [10.191, 1.459, 16.317], [7.169, 7.864, 19.699], [9.652, 4.425, 19.455], [4.394, 1.209, 16.303], [5.932, 2.424, 19.245], [1.874, 0.997, 19.703], [7.216, 0.893, 19.725], [8.746, 4.385, 23.313], [10.726, 6.333, 19.111], [5.887, 2.636, 21.307], [3.498, 7.886, 23.315], [5.243, 5.69, 15.305], [1.769, 7.817, 19.623], [0.637, 2.634, 21.303], [9.892, 2.634, 22.89], [3.496, 4.385, 23.318], [3.176, 4.695, 15.865], [5.938, 4.384, 23.263], [9.894, 9.634, 22.894], [4.052, 5.769, 18.458], [9.891, 6.134, 22.891], [0.69, 0.886, 23.263], [4.393, 1.7, 14.112], [2.055, 4.385, 21.79], [3.168, 9.636, 21.503], [3.228, 1.085, 17.905], [5.89, 6.134, 21.306], [4.897, 8.187, 18.572], [6.991, 7.445, 15.375], [10.513, 10.0, 15.802], [8.748, 0.887, 23.318], [4.642, 9.635, 22.892], [7.305, 0.885, 21.792], [6.687, 5.937, 17.509], [6.234, 9.612, 19.138], [5.747, 6.422, 19.21], [9.759, 3.222, 17.295], [3.165, 2.636, 21.505], [3.169, 6.134, 21.504], [8.194, 4.387, 17.899], [5.938, 0.886, 23.265], [2.054, 0.884, 21.788], [2.858, 4.314, 17.899], [9.38, 6.076, 17.513], [8.417, 9.635, 21.51], [2.057, 7.885, 21.789], [2.287, 9.801, 17.69], [8.748, 7.882, 23.317], [0.689, 7.886, 23.262], [7.304, 4.385, 21.789], [6.888, 2.666, 17.504], [6.594, 0.972, 16.21], [0.379, 2.713, 19.163], [2.564, 8.438, 13.756], [1.44, 5.808, 17.589], [5.551, 7.34, 13.159], [1.773, 4.235, 19.637], [8.875, 8.275, 16.545], [10.218, 0.822, 18.343], [4.904, 3.468, 14.693], [9.604, 6.784, 14.492], [2.373, 8.236, 12.392], [1.499, 2.603, 14.009], [9.947, 8.272, 18.723], [0.926, 9.061, 15.398], [0.442, 2.74, 14.886], [4.399, 4.576, 15.255], [10.624, 5.119, 15.594], [2.405, 1.636, 14.192], [3.136, 7.611, 17.03], [5.947, 0.5, 14.418], [1.728, 2.521, 17.51], [7.922, 4.779, 15.754]]}, "run_times": ["melt and quench of 2 cells with the learned potential PET-MAD, 64 runs (164 atoms): 2,577 to 6,967 s each on 4 vCPUs (AMD EPYC, Intel Xeon).", "r²SCAN relaxation, 128 runs (164 atoms): 108 to 1,309 s each on 16 vCPUs (AMD EPYC, Intel Xeon).", "HSE06 single point, 4 runs (164 atoms): 462 to 639 s each on 16 vCPUs (AMD EPYC)."]}